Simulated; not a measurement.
{"formula": "Cd2GeP4", "space_group": "Pnma", "property": "point defect", "of": {"defect": "Ge vacancy"}, "method": {"name": "r²SCAN supercell at one k-point, searched from several starting structures in PBEsol, corrected for its size, and set against HSE06's band edges", "program": "VASP 6.6.1, with our DFT code for the band edges and the permittivity, and pydefect 0.10.1 for the correction"}, "notes": ["Charges from +2 to −2 were calculated, in a supercell of 56 atoms whose images lie 10.0 Å apart. There, at one mean-value k-point, away from Γ, VASP relaxed 18 defect structures with PBEsol, and then, with r²SCAN, the best at each charge that the defect held. A relaxation stops, often at its first step in the second functional, once it is predicted to gain under 4 meV more in the first or 8 meV in the second, and that gain is counted. One that runs out of steps may have up to 50 meV left. The size correction (after Kumagai and Oba) uses a static permittivity of 13.5 to 15.4 by axis.", "Two or more of the vacancy's holes can bond the anions around it in many ways, and the search began from few of those. In our tests on cations' vacancies a wider one lowered some states by over 1 eV, and changed the stable charges of 25 of 38, mostly by adding a positive one low in the gap. So at the charges that hold that many holes the energy may be too high, and a stable charge or a level may be missing or wrong."], "caution": "Some of these results are doubtful; see the notes after them.", "values": {"host_band_gap_eV": 1.26, "stable_charges": [2, 0, -1, -2], "further_charges_may_be_stable": true, "transition_levels": [{"charges": "+2/0", "above_valence_band_eV": 0.3, "below_conduction_band_eV": 0.97}, {"charges": "0/-1", "above_valence_band_eV": 1.1, "below_conduction_band_eV": 0.16}, {"charges": "-1/-2", "above_valence_band_eV": 1.24, "below_conduction_band_eV": 0.03}], "formation_energy_with_fermi_level_at_valence_band_top_eV": {"+2": 1.0, "+1": 1.34, "0": 1.59, "-1": 2.69, "-2": 3.93}, "formation_energy_with_fermi_level_in_mid_gap_eV": 1.59, "growth_for_these_energies": {"favours_the_defect": "most", "chemical_potentials_from_elements_at_0_K_eV": {"Ge": -0.07}, "in_equilibrium_with": ["the phases into which the crystal would decompose, in its place", "solid CdP₂ from the Materials Project", "solid CdGeP₂ from the Materials Project"]}, "unpaired_electrons": {"+2": 0, "0": 0, "-1": 1, "-2": 0}, "capture_of_a_carrier": {"charge_before": 2, "captures": "electron", "zero_phonon_line_eV": 0.92, "relaxation_energy_eV": 0.53, "mean_phonon_energy_meV": 11, "huang_rhys_factor": 50.1, "classical_barrier_to_nonradiative_capture_eV": 0.07, "emission_peak_if_radiative_eV": null, "emission_width_at_300_K_eV": null}}, "structure": {"cell": {"a": 7.056, "b": 7.043, "c": 12.35}, "sites": [["Cd", "8d", 0.0914, 0.0185, 0.1331], ["Ge", "4c", 0.418, 0.25, 0.9206], ["P", "4c", 0.0959, 0.25, 0.4168], ["P", "4c", 0.0992, 0.25, 0.9621], ["P", "8d", 0.0433, 0.5151, 0.6708]], "relaxed_in": "r²SCAN", "starting_structure": "a guess, made by putting other elements into another crystal's structure, and relaxing or resizing it with learned potentials"}, "ground_state": {"method": "r²SCAN", "program": "our DFT code", "energy_above_hull_meV_per_atom": 31, "magnetic_order": "none"}, "notes_on_the_results": {"notes": ["Aligned by the mean electrostatic potential, HSE06's valence-band top lies 0.24 eV below r²SCAN's, and its conduction-band bottom 0.16 eV above r²SCAN's, whose gap is 0.87 eV with the supercell's settings. Unless it is said below, a deep level stays put while those edges move, so its depth changes by that edge's shift.", "The level (+2/0) takes more than one electron at once, but there the charge +1 lies 0.05 eV higher, so near that a negative U isn't shown. At a charge of −1 the electron has a wide orbital made of the band's own states, so that electron's energy is counted from the conduction-band bottom, and moves with it from r²SCAN to HSE06.", "At a charge of 0, one P atom nearby moves 2.3 Å, into the empty site, and then has 3 P at 2.19 to 2.28 Å. At a charge of −1, with one unpaired electron and 38% of the atoms' spin on two Cd and one P, one P atom nearby moves 2.5 Å, into the empty site, and then has 3 P at 2.17 to 2.27 Å. At a charge of +2, one P atom nearby moves 2.2 Å, into the empty site, and then has 3 P at 2.25 Å. At a charge of −2, one P atom nearby moves 1.2 Å towards the site, and then has 3 P at 2.32 Å.", "These energies put the crystal 31 meV per atom above its competing phases of other formulas, so it is taken as level with them, which narrows the chemical potentials' range or fixes them.", "At a charge of +2 the defect can capture an electron from the conduction-band bottom, which frees 0.92 eV. The atoms then move, by 7.5 amu^½ Å in mass-weighted distance, and give 0.53 eV to phonons, so the emission peaks at 0.39 eV. Of that relaxation, 0.03 eV is the correction for the cell's size, mostly for the ions' polarisation beyond it. The motion and its forces are only those within the cell. By the forces that set off that motion, the phonons' mean energy is 11 meV, and so the Huang–Rhys factor is 50. That makes the band 0.18 eV wide at half its height in the cold, and 0.39 eV at 300 K. The two states' parabolas cross 0.07 eV up, which is the classical barrier to capture without light. Any error in HSE06's gap passes into these energies. This capture is at the level (+2/+1), 0.35 eV above the valence-band top and 0.92 eV below the conduction-band bottom. That isn't among the levels above, since the state at a charge of +1 misses being stable by 0.05 eV where it comes nearest. In that state, with one unpaired electron and 33% of the atoms' spin on two Cd, one P atom nearby moves 2.2 Å, into the empty site, and then has 3 P at 2.26 Å. Stiff modes rule the phonons' mean energy, so the Huang–Rhys factor is a lower bound. By these energies so much of what the capture frees goes to phonons that it would hardly give light, so its peak and width are only for information. In our tests in GaN, this method's emission peaks were 0.15 to 0.9 eV too low.", "That near the valence-band top, and at so high a charge, (+2/0) may not lie in the gap at all, given the error of the correction for the cell's size. That near the conduction-band bottom, and at so high a charge, (−1/−2) may not lie in the gap at all, given the error of the correction for the cell's size.", "The charge −1 is stable by only 0.07 eV, which is within this method's error, so it may not be stable at all. At a charge of 0, −1 and +2 it has in effect become P on Ge's site beside a vacancy of P. No barrier to that change was calculated, so a plain vacancy may persist, with other levels. Only the nearest neighbours are listed, so longer bonds may be left out.", "The remaining notes are on the crystal's structure and ground state.", "At its size, the gap in r²SCAN is typically 20 to 40% too narrow, by our tests, and can be under half the real one."], "on_the_method": {"known_error": "This sort of defect wasn't checked systematically, but donors' levels deeper than 0.1 eV were 0.4 eV from measured ones on average, and anion vacancies' 0.6 eV; formation energies were 0.5 eV off for Schottky and Frenkel pairs, nearly all in halides, and a like calculation of neutral oxygen vacancies was 0.8 eV off."}}, "run_times": {"this_property": ["Our DFT code, r²SCAN single point (28 atoms, 18 k-points): 19 s on 4 vCPUs (AMD EPYC).", "Our DFT code, HSE06 single point with band energies (28 atoms, 24 k-points, bands at 6 k-points): 4.4 min on 32 vCPUs (AMD EPYC).", "Our DFT code, r²SCAN single point with band energies (28 atoms, 32 k-points, bands at 4 k-points): 36 s on 4 vCPUs (AMD EPYC).", "Our DFT code, r²SCAN DFPT Γ-point phonons, permittivity and Born charges with their ground state (28 atoms, 48 k-points, 320-point k-mesh for the density and further k-points of its own for the field's response): 7.6 min on 16 vCPUs (AMD EPYC).", "pydefect, finite-size charge corrections, 19 runs: 2 to 3 s each on 4 vCPUs, summing to 47 s.", "Its runs, timed or not, include those on the perfect crystal, and any on an element, but not those behind its hull of competing phases."]}}